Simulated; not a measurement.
{"formula": "SrMgAsF", "space_group": "P4/nmm", "property": "effective masses", "method": {"name": "r²SCAN without spin–orbit coupling or phonons, as the bare bands' conductivity masses, averaged over each edge's carriers at 300 K", "program": "The DFT code and BoltzTraP2 26.3.1", "known_error": "In our tests against HSE06 with spin–orbit coupling, r²SCAN's mean masses were 8% off for the electrons of 12 semiconductors and 13% off for the holes of nine, which were mostly too light."}, "notes": ["A carrier's mass is the harmonic mean over directions.", "The distance to the next band is the least at one k-point, among the states within 0.1 eV of the edge.", "Spin–orbit coupling splits a degenerate valence top, and can make the holes' density-of-states mass lighter.", "Values are capped at 50 mₑ. A heavier mass is only rough, and the interpolation's noise can make it far too light.", "The remaining notes are on the crystal's structure and ground state.", "The gap in r²SCAN is typically 20 to 30% too narrow, by our tests."], "structure": {"origin_choice": 2, "cell": {"a": 4.261, "c": 9.153}, "sites": [["Sr", "2c", 0.25, 0.25, 0.3567], ["Mg", "2a", 0.75, 0.25, 0], ["As", "2c", 0.25, 0.25, 0.8263], ["F", "2b", 0.75, 0.25, 0.5]], "relaxed_in": "r²SCAN", "starting_structure": "a calculated one, made by putting other elements into a structure from the Materials Project or the Crystallography Open Database and relaxing it with the learned potential PET-OMat"}, "values": {"electron_mass_mₑ": 0.4, "electron_masses_by_direction_mₑ": {"in the ab plane": 0.32, "along c": 0.91}, "electron_density_of_states_mass_mₑ": 0.44, "effective_density_of_conduction_states_at_300_K_per_cm3": 7.2e+18, "conduction_bottom_at": "Γ", "distance_to_the_next_conduction_band_eV": 0.78, "hole_mass_mₑ": 0.7, "hole_masses_by_direction_mₑ": {"in the ab plane": 0.47, "along c": "over 50"}, "hole_density_of_states_mass_mₑ": 6.8, "effective_density_of_valence_states_at_300_K_per_cm3": 4.4e+20, "valence_top_at": "Γ", "distance_to_the_next_valence_band_eV": 0.0}, "ground_state": {"method": "r²SCAN", "program": "dft", "energy_above_hull_meV_per_atom": 19, "magnetic_order": "none"}, "notes_on_the_results": {"notes": ["Holes, whose edge lies at Γ: 0.47 mₑ in the ab plane and 91 along c, with a harmonic mean of 0.70. Their density-of-states mass, with all bands and valleys, is 6.79 mₑ. Two bands meet at the edge."]}, "run_times": {"this_property": ["r²SCAN single point with band energies, 3 runs (8 atoms, 64 k-points): from 8 s (bands at 1 k-point) to 24 s (bands at 153 k-points) on 4 vCPUs (AMD EPYC), summing to 46 s.", "r²SCAN single point with band energies, 4 runs (8 atoms, 64 k-points): from 7 s (bands at 251 k-points) to 10 s (bands at 320 k-points) on 16 vCPUs (AMD EPYC), summing to 33 s.", "BoltzTraP2, band interpolation and Boltzmann transport (8 atoms, 5 bands, 666 irreducible k-points): 17 s on 4 vCPUs (Intel Xeon).", "Together these used 13 vCPU-minutes."]}}